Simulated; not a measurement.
{"formula": "W3FeB4", "space_group": "Pmm2", "property": "altermagnetism and spin splitting", "method": {"name": "r²SCAN", "program": "dft", "known_error": "Its classing of a given order agreed with a second analysis for all 137 antiferromagnets in our tests, so it is as sure as the calculated order and structure."}, "notes": ["The values leave out spin–orbit coupling.", "The remaining notes are on the crystal's structure and ground state.", "r²SCAN puts the magnetic metals Cr, Fe and Co too low in energy beside many of their compounds, so one that has been made can seem unstable, most of all where that element is among its competing phases.", "r²SCAN can give a metal moments that are too large, or that the real one lacks, and can choose the wrong order."], "structure": {"cell": {"a": 3.057, "b": 3.142, "c": 8.255}, "sites": [["W", "1a", 0, 0, 0], ["W", "1b", 0, 0.5, 0.4883], ["W", "1c", 0.5, 0, 0.7021], ["Fe", "1d", 0.5, 0.5, 0.209], ["B", "1a", 0, 0, 0.2765], ["B", "1b", 0, 0.5, 0.792], ["B", "1c", 0.5, 0, 0.3999], ["B", "1d", 0.5, 0.5, 0.9176]], "relaxed_in": "r²SCAN", "starting_structure": "a guess, made by putting other elements into another crystal's structure, and relaxing or resizing it with learned potentials"}, "values": {"is_altermagnet": false, "largest_spin_moment_within_a_sphere_μB": 2.42}, "ground_state": {"method": "r²SCAN", "program": "dft", "energy_above_hull_meV_per_atom": 48, "magnetic_order": "antiferromagnetic"}, "notes_on_the_results": {"notes": ["In the calculated order, spins are opposed in all of the Fe–Fe pairs at 3.06 Å and in all at 3.14 Å. The real crystal's pattern can be another.", "It isn't an altermagnet, since a translation takes one spin's atoms to the other's, which makes the two spins' bands the same at every k-point. None of the orders that were searched is one."]}}